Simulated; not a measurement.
{"formula": "C4H12N2O8P2Zn2", "space_group": "P-1", "property": "band gap under pressure", "method": {"name": "r²SCAN+rVV10, from cells of slightly less and more volume with the shape and atoms relaxed, at 0 K", "program": "dft", "known_error": "In our tests of r²SCAN on nine mostly stiff crystals without moments, the gap's dE/d ln V was on average 1.0 eV from the measured one and its dE/dP 7 meV per GPa, though a soft crystal's error per GPa can be many times that."}, "notes": ["The remaining notes are on the crystal's structure and ground state.", "The gap in r²SCAN+rVV10 is typically 20 to 30% too narrow, by our tests."], "structure": {"cell": {"a": 5.033, "b": 10.618, "c": 10.592, "alpha": 67.48, "beta": 87.39, "gamma": 80.58}, "sites": [["N", "2i", 0.1575, 0.3768, 0.0886], ["N", "2i", 0.1438, 0.409, 0.6225], ["H", "2i", 0.0002, 0.3315, 0.1511], ["H", "2i", -0.0152, 0.3755, 0.6854], ["H", "2i", 0.0925, 0.2932, 0.9441], ["H", "2i", 0.1326, 0.2532, 0.5458], ["H", "2i", 0.1472, 0.5904, 0.6614], ["H", "2i", 0.2216, 0.4921, 0.204], ["H", "2i", 0.265, 0.4374, 0.8825], ["H", "2i", 0.3083, 0.3879, 0.4444], ["H", "2i", 0.2986, 0.5897, 0.5086], ["H", "2i", 0.3384, 0.314, 0.1252], ["H", "2i", 0.3264, 0.5584, 0.0341], ["H", "2i", 0.3308, 0.3636, 0.6774], ["Zn", "2i", 0.2142, 0.9873, 0.3595], ["Zn", "2i", 0.2883, 0.9966, 0.8586], ["C", "2i", 0.0996, 0.3944, 0.946], ["C", "2i", 0.1297, 0.3644, 0.5061], ["C", "2i", 0.1275, 0.5616, 0.5745], ["C", "2i", 0.1671, 0.5114, 0.0995], ["P", "2i", 0.2828, 0.8188, 0.1635], ["P", "2i", 0.3362, 0.8314, 0.6724], ["O", "2i", 0.0262, 0.1524, 0.8452], ["O", "2i", 0.165, 0.9533, 0.7064], ["O", "2i", 0.2341, 0.8414, 0.5343], ["O", "2i", 0.302, 0.6938, 0.7851], ["O", "2i", 0.3702, 0.6704, 0.2629], ["O", "2i", 0.4042, 0.8423, 0.0218], ["O", "2i", 0.3833, 0.9219, 0.2179], ["O", "2i", 0.3667, 0.1496, 0.3312]], "relaxed_in": "r²SCAN+rVV10", "starting_structure": "a measured one from the Crystallography Open Database"}, "values": {"gap_slope_with_pressure_meV_per_GPa": null, "gap_slope_with_log_volume_eV": null, "least_direct_gap_slope_with_log_volume_eV": null, "hydrostatic_bulk_modulus_GPa": null}, "ground_state": {"method": "r²SCAN+rVV10", "program": "dft", "energy_above_hull_meV_per_atom": 82, "band_gap_eV": 4.79, "magnetic_order": "none"}, "notes_on_the_results": {"notes": ["Under pressure the structure rearranges, with atoms moving by up to 0.20 Å, so the numbers that follow may be far off, and don't count as results. With 2% less and more volume (steps of 0.02 in ln V), and the shape and atoms relaxed, the pressure changes by +0.70 and −0.58 GPa, which is a bulk modulus of 31.8 GPa. Each 1% of volume changes a by 0.31%, b by 0.39% and c by 0.33%, and the angles too. The r²SCAN+rVV10 gap changes by +16 meV when squeezed and by −28 meV when stretched. Those make no single slope, as the top of the valence bands moves to another k-point when squeezed. The squeezed side alone gives a dE/d ln V of −0.79 eV and the stretched side −1.40, and neither counts as a result. The least direct gap changes by +24 meV when squeezed and by −28 meV when stretched, so its dE/d ln V is −1.30 eV and its dE/dP is 40.9 meV per GPa."]}, "run_times": {"this_property": ["r²SCAN+rVV10 relaxation in a fixed cell, 11 runs (60 atoms, 96 k-points): from 19 s (1 step) to 3.0 min (7 steps) on 16 vCPUs, summing to 21 min.", "r²SCAN+rVV10 single point with band energies, 3 runs (60 atoms, bands at 48 k-points): from 10 s to 17 s (both of those: 24 k-points) on 16 vCPUs (AMD EPYC), summing to 38 s.", "Together these used 5.9 vCPU-hours."]}}